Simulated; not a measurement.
{"formula": "CePaMoO6", "space_group": "P-31c", "property": "magnetic ground state among collinear orders", "method": {"name": "r²SCAN+U (U = 1 eV on Ce and 2.7 eV on Mo)", "program": "dft", "known_error": "On oxides and halides of Ce and uranium we have tested it on only two measured magnets, which are too few to give its error."}, "notes": ["The moments are spins alone, and a site's is that within a sphere whose radius is about 0.4 of its atom's shortest bond. That holds only a third to three quarters of a 4d or 5d ion's spin.", "The values with spin–orbit coupling rest on a further run, with no atom moved and the spins started along c. All the others leave it out.", "Few compounds of Pa have been made, so a missing competing phase is likelier than usual.", "The gap in r²SCAN+U may be too narrow, but a U on Mo or W can also open a gap in a crystal that is really a metal."], "caution": "Some of these results are doubtful; see the notes after them.", "values": {"magnetic_order": "ferromagnetic", "kind_of_order_is_decided_in_this_method": true, "net_moment_μB_per_formula_unit": 3.0, "magnetisation_T": 0.27, "site_moments_μB": {"Ce": 0.25, "Pa": 0.06, "Mo": 1.63}, "with_spin_orbit": {"sizes_of_spin_moments_μB": {"Ce": 0.24, "Mo": 1.63}, "net_spin_moment_μB_per_formula_unit": 2.99}, "without_it_on_the_same_k_points": {"sizes_of_spin_moments_μB": {"Ce": 0.25, "Mo": 1.63}, "net_spin_moment_μB_per_formula_unit": 3.0}, "list_of_orders": [{"order": "parallel spins", "energy_meV_per_magnetic_atom": 0}, {"order": "spins opposed in 2/3 of the Mo–Mo pairs at 5.57 Å and 2/3 at 5.81 Å", "energy_meV_per_magnetic_atom": 4.2}, {"order": "spins opposed in none of the Mo–Mo pairs at 5.57 Å and half at 5.81 Å", "energy_meV_per_magnetic_atom": 8.7}, {"order": "spins opposed in 2/3 of the Mo–Mo pairs at 5.57 Å and half at 5.81 Å", "energy_meV_per_magnetic_atom": 9.6}]}, "structure": {"cell": {"a": 5.567, "c": 9.682}, "sites": [["Ce", "2b", 0, 0, 0], ["Pa", "2c", "1/3", "2/3", 0.25], ["Mo", "2d", "2/3", "1/3", 0.25], ["O", "12i", 0.0092, 0.3454, 0.6342]], "relaxed_in": "r²SCAN+U (U = 1 eV on Ce and 2.7 eV on Mo)", "starting_structure": "a calculated one from the Alexandria database"}, "ground_state": {"method": "r²SCAN+U", "program": "dft", "energy_above_hull_meV_per_atom": 169}, "notes_on_the_results": {"notes": ["By their coarse meshes of k-points, the list's energies can be several meV off.", "This is the lowest state found from seven collinear starts. The list's distances and energies, per Mo, are from rougher runs with fewer k-points, on the structure relaxed from parallel spins. With the full k-points, and relaxed only where that promised a gain, the best other state lies 4.2 meV per Mo higher. The list leaves out further states, from +15.1 up."]}}